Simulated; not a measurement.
{"formula": "Li4SBr2", "space_group": "P4_122", "property": "orbital make-up of the electronic states", "method": {"name": "r²SCAN, with Löwdin's projections of the states", "program": "our DFT code", "known_error": "In our tests on 61 crystals, our DFT code and VASP agreed within 0.05 eV on a centre and 1 point on a share nine times in ten, but another choice of orbitals often changes a share by 10 to 60% of itself, and typically moves a centre by 0.1 eV, or by 0.3 for an early metal's d and 0.7 for a metal's p."}, "notes": ["Our DFT code projects the states on free atoms' orbitals, made orthogonal by Löwdin's method, and our own script averages over energy, so counts and shares are approximate.", "A shell's centre is the mean energy of the middle 80% of its filled states, over all its element's atoms, and its marks are the means around their 10% and 90% points. Its count includes its share of the bonds, so a formally empty shell has one too.", "Energies are from the valence-band top, and states are counted down to −17 eV. A shell may have gaps between its marks, so its centre is a mean and needn't be a level. Weight in a distant band can pull a mark far out, and the centre too.", "The shares of the highest filled and the lowest empty state are means over any states that are degenerate with them. Those within 0.3 eV can differ, since a flatter band nearby can outweigh that state.", "These states are calculated without spin–orbit coupling, which would split Br 4p.", "The remaining notes are on the crystal's structure and ground state.", "The gap in r²SCAN is typically 20 to 30% too narrow, by our tests."], "caution": "Some of these results are doubtful; see the notes after them.", "structure": {"cell": {"a": 7.573, "c": 10.623}, "sites": [["Li", "8d", 0.0331, 0.2228, 0.2791], ["Li", "8d", 0.2246, 0.4617, 0.4961], ["S", "4a", 0, 0.7486, 0], ["Br", "4b", 0.5, 0.743, 0], ["Br", "4c", 0.7535, 0.7535, 0.375]], "relaxed_in": "r²SCAN", "starting_structure": "a calculated one from the Alexandria database"}, "values": {"filled_shells": {"S 3p": {"electrons_per_atom": 5.5, "centre_eV": -0.7, "lower_mark_eV": -1.8, "upper_mark_eV": -0.2}, "Br 4p": {"electrons_per_atom": 5.7, "centre_eV": -2.48, "lower_mark_eV": -3.3, "upper_mark_eV": -1.8}}, "shares_within_0.3_eV_of_the_valence_band_top_percent": {"S 3p": 88, "Br 4p": 9, "the rest": 3}, "shares_within_0.3_eV_of_the_conduction_band_bottom_percent": {"Br 4p": 1, "S 3p": 1, "the rest": 98}, "shares_of_the_highest_filled_state_percent": {"S 3p": 90, "Br 4p": 8, "the rest": 3}, "shares_of_the_lowest_empty_state_percent": {"the rest": 100}}, "ground_state": {"method": "r²SCAN", "program": "our DFT code", "energy_above_hull_meV_per_atom": 57, "magnetic_order": "none"}, "notes_on_the_results": {"notes": ["The rest of the states lies in shells that aren't named, such as most elements' outer s, or in no orbital, as between the atoms. At the conduction-band bottom it is so large that the named shells are a poor description. Most metals' empty p shells aren't projected on, so their neighbours' counts and shares take in part of that weight."]}, "run_times": {"this_property": ["Our DFT code, r²SCAN single point with density of states (28 atoms, 48 k-points, 384-point k-mesh for the density of states): 90 s on 16 vCPUs (Intel Xeon)."]}}